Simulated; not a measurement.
{"formula": "Li2CaPbCl6", "space_group": "R3", "property": "effective masses", "method": {"name": "r²SCAN without spin–orbit coupling or phonons, as the bare bands' conductivity masses, averaged over each edge's carriers at 300 K", "program": "The DFT code and BoltzTraP2 26.3.1"}, "notes": ["A carrier's mass is the harmonic mean over directions.", "The distance to the next band is the least at one k-point, among the states within 0.1 eV of the edge.", "Spin–orbit coupling on its heavy atoms can change the masses markedly.", "Coordinates of k are in the reciprocal axes of the conventional cell.", "The remaining notes are on the crystal's structure and ground state.", "Without spin–orbit coupling, the gap in r²SCAN of a halide of Tl or Pb is typically about 10% too narrow.", "With spin–orbit coupling a gap in r²SCAN is usually too narrow, so it needn't be nearer the real one than the gap without."], "caution": "Some of these results are doubtful; see the notes after them.", "values": {"electron_mass_mₑ": 1.3, "electron_masses_by_direction_mₑ": {"in the ab plane": 1.4, "along c": 1.1}, "electron_density_of_states_mass_mₑ": 1.2, "effective_density_of_conduction_states_at_300_K_per_cm3": 3.3e+19, "conduction_bottom_at": "zone-boundary point k = (0, 0, 1.5)", "distance_to_the_next_conduction_band_eV": 0.81, "hole_mass_mₑ": 4.6, "hole_masses_by_direction_mₑ": {"in the ab plane": 3.2, "along c": 26}, "hole_density_of_states_mass_mₑ": 14, "effective_density_of_valence_states_at_300_K_per_cm3": 1.3e+21, "valence_top_at": "near k = (0.23, −0.07, 0.09)", "distance_to_the_next_valence_band_eV": 0.6}, "structure": {"cell": {"a": 6.8, "c": 18.09}, "sites": [["Li", "3a", 0, 0, 0], ["Li", "3a", 0, 0, 0.4999], ["Ca", "3a", 0, 0, 0.2013], ["Pb", "3a", 0, 0, 0.7065], ["Cl", "9b", 0.007, 0.372, 0.2635], ["Cl", "9b", 0.0097, 0.609, 0.7648]], "relaxed_in": "r²SCAN", "starting_structure": "a calculated one from the Alexandria database"}, "ground_state": {"method": "r²SCAN", "program": "dft", "energy_above_hull_meV_per_atom": 27, "magnetic_order": "none"}, "notes_on_the_results": {"notes": ["HSE06 puts the valence top at zone-boundary point k = (0, 0, 1.5), so the holes' masses may differ from these."], "on_the_method": {"known_error": "We have no test on bands as narrow as its holes', whose masses depend strongly on the functional, and whose real carriers often hop as small polarons."}}, "run_times": {"this_property": ["r²SCAN single point with band energies, 2 runs (10 atoms, 50 k-points): 9 s (bands at 1 k-point) and 18 s (bands at 40 k-points) on 4 vCPUs (Intel Xeon).", "r²SCAN single point with band energies, 4 runs (10 atoms, 50 k-points): from 14 s (bands at 260 k-points) to 25 s (bands at 277 k-points) on 16 vCPUs, summing to 83 s.", "BoltzTraP2, band interpolation and Boltzmann transport (10 atoms, 2 bands, 541 irreducible k-points): 6 s on 4 vCPUs (AMD EPYC).", "Together these used 24 vCPU-minutes."]}}